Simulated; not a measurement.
{"formula": "Cs2ReCl5F", "space_group": "I4mm", "property": "band gap", "method": {"name": "HSE06, without phonons or spin–orbit coupling", "program": "dft", "known_error": "In our one test on a magnet of a 4d or 5d metal HSE06's gap was about 2 eV wider than the measured one, and in 44 magnetic insulators of 3d metals it missed by 0.7 eV on average."}, "notes": ["Whether the gap is direct is judged in the zone of the magnetic cell, which is twice as large as the crystal's primitive cell and folds its bands.", "Excitations within a partly filled d shell can absorb light far below this gap.", "Spin–orbit coupling, which is left out, may change this gap.", "The remaining notes are on the crystal's structure and ground state.", "The magnetic orders were compared without spin–orbit coupling, which is strong on Re, and can change which is lowest.", "r²SCAN+rVV10 can choose the wrong magnetic order, or give one to a crystal that really has none."], "values": {"band_gap_eV": 3.09, "gap_type": "indirect, but nearly direct", "least_direct_gap_eV": 3.1, "band_gap_with_spin_orbit_eV": null}, "structure": {"cell": {"a": 7.069, "c": 10.222}, "sites": [["Cs", "4b", 0, 0.5, 0], ["Re", "2a", 0, 0, 0.2479], ["Cl", "2a", 0, 0, 0.0164], ["Cl", "8c", 0.2367, 0.2367, 0.2514], ["F", "2a", 0, 0, 0.4389]], "relaxed_in": "r²SCAN+rVV10", "starting_structure": "a calculated one from the Alexandria database"}, "ground_state": {"method": "r²SCAN+rVV10", "program": "dft", "energy_above_hull_meV_per_atom": 19, "band_gap_eV": 1.93, "band_gap_with_spin_orbit_eV": 1.83, "magnetic_order": "antiferromagnetic"}, "notes_on_the_results": {"notes": ["HSE06 with spin–orbit coupling isn't set up here for magnets. The change that the coupling makes in r²SCAN+rVV10 would leave a gap of 2.99 eV, but what it does to this partly filled shell there needn't hold in HSE06."]}, "run_times": {"this_property": ["HSE06 single point with band energies (18 atoms, 3×3×3 k-mesh, bands at 6 k-points, spin-polarised): 60 s on 16 vCPUs (AMD EPYC)."]}}